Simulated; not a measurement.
{"series": "P on Zn in ZnO", "what_changes": "the dopant's concentration, and with it the shape of its ordered array", "about": "These values are gathered from the members' own records, and the series may have further members that aren't given here. A pair of members is compared in the methods that have both. The methods disagree on it if two put it in opposite orders, each by more than any stated margin, and it's otherwise too close to tell if one is within that margin. Signs are counted likewise. A percentage is null where the mean size is within the margin. Agreement between methods doesn't show that they're right.", "quantities": [{"quantity": "free electrons for each dopant, with holes negative", "methods_and_checks": ["Plane-wave PAW calculations in VASP 6.6.1 (our patched build) of ordered supercells with the undoped lattice, on r²SCAN's structures (with rVV10 in a layered host), with no spin–orbit coupling. Our own script unfolds their bands onto the host's."], "members": [{"member": "1.39% of the Zn sites (5.9×10²⁰ cm⁻³)", "note": "In r²SCAN, TASK and LAK its effect on the Fermi level is uncertain.", "r²SCAN": 3.0, "TASK": 3.0, "LAK": 3.0}, {"member": "2.78% of the Zn sites (1.2×10²¹ cm⁻³)", "note": "It lowers its site's symmetry to the point group m. Another site or form lies close, and the other methods might prefer it.", "HSE06": 1.0, "r²SCAN": 1.0, "TASK": 1.0, "LAK": 1.0}, {"member": "6.25% of the Zn sites (2.6×10²¹ cm⁻³)", "note": "It lowers its site's symmetry to the point group m. In HSE06, r²SCAN, TASK and LAK its effect on the Fermi level is uncertain. In HSE06 a band edge isn't well defined. In TASK it mixes so much with the band that its mass is rough.", "HSE06": 1.0, "r²SCAN": 1.0, "TASK": 1.0, "LAK": 1.0}], "agreement": {"margin": 0.15, "all methods": {"on_each_member's_sign": {"agree": 3, "disagree": 0}, "on_each_pair's_order": {"agree": 2, "disagree": 0, "too_close_to_tell": 1}}, "TASK against r²SCAN": {"on_each_member's_sign": {"agree": 3, "disagree": 0}, "on_each_pair's_order": {"agree": 2, "disagree": 0, "too_close_to_tell": 1}, "mean_difference": 0.0, "mean_absolute_difference_as_percent_of_the_mean_size": 0.0, "mean_absolute_difference_in_changes_between_members_as_percent_of_their_mean_size": 0.0}, "LAK against r²SCAN": {"on_each_member's_sign": {"agree": 3, "disagree": 0}, "on_each_pair's_order": {"agree": 2, "disagree": 0, "too_close_to_tell": 1}, "mean_difference": 0.0, "mean_absolute_difference_as_percent_of_the_mean_size": 0.0, "mean_absolute_difference_in_changes_between_members_as_percent_of_their_mean_size": 0.0}, "HSE06 against r²SCAN": {"on_each_member's_sign": {"agree": 2, "disagree": 0}, "on_each_pair's_order": {"agree": 0, "disagree": 0, "too_close_to_tell": 1}, "mean_difference": 0.0, "mean_absolute_difference_as_percent_of_the_mean_size": 0.0, "mean_absolute_difference_in_changes_between_members_as_percent_of_their_mean_size": null}}}, {"quantity": "the change in the gap between the host's band edges, at the undoped lattice, in eV", "methods_and_checks": ["Plane-wave PAW calculations in VASP 6.6.1 (our patched build) of ordered supercells with the undoped lattice, on r²SCAN's structures (with rVV10 in a layered host), with no spin–orbit coupling. Our own script unfolds their bands onto the host's. None of these functionals has the carriers' dynamical screening, which narrows a real doped crystal's gap, and only the hybrid has part of their exchange. The gap's narrowing by carriers missed our check: for Si in β-Ga₂O₃ and Zn in GaAs, HSE06 gave only about 12% of that inferred from measurements, and the meta-GGAs about 5%. For 11 isovalent dopants in tetrahedral hosts and In₂O₃, HSE06's change of gap, with the lattice free, always had the measured sign, and a median error of 0.02 eV, or 18% (15 to 34% in the meta-GGAs). It missed our check on the differences between one host's dopants. The array's shape matters. For 147 dopants in two shapes of cell, scaled to one concentration, r²SCAN's change of gap differed by a median of 0.012 eV (28% of it), and for one in ten by over 0.04 eV, or more than its own size. The edges are the host's own, at Γ and at Γ, and each is the mean of any states that the dopant splits, at one k-point of the cell. Its own states, a split-off one or another valley may lie further into the gap."], "members": [{"member": "1.39% of the Zn sites (5.9×10²⁰ cm⁻³)", "note": "In r²SCAN, TASK and LAK its effect on the Fermi level is uncertain.", "r²SCAN": -0.108, "TASK": -0.177, "LAK": -0.105}, {"member": "2.78% of the Zn sites (1.2×10²¹ cm⁻³)", "note": "It lowers its site's symmetry to the point group m. Another site or form lies close, and the other methods might prefer it.", "HSE06": 0.098, "r²SCAN": 0.29, "TASK": 0.154, "LAK": 0.247}, {"member": "6.25% of the Zn sites (2.6×10²¹ cm⁻³)", "note": "It lowers its site's symmetry to the point group m. In HSE06, r²SCAN, TASK and LAK its effect on the Fermi level is uncertain. In HSE06 a band edge isn't well defined. In TASK it mixes so much with the band that its mass is rough.", "r²SCAN": 0.599, "TASK": 0.407, "LAK": 0.557}], "agreement": {"margin": 0.01, "all methods": {"on_each_member's_sign": {"agree": 3, "disagree": 0}, "on_each_pair's_order": {"agree": 3, "disagree": 0}}, "TASK against r²SCAN": {"on_each_member's_sign": {"agree": 3, "disagree": 0}, "on_each_pair's_order": {"agree": 3, "disagree": 0}, "mean_difference": -0.132, "mean_absolute_difference_as_percent_of_the_mean_size": 39.8, "mean_absolute_difference_in_changes_between_members_as_percent_of_their_mean_size": 17.4}, "LAK against r²SCAN": {"on_each_member's_sign": {"agree": 3, "disagree": 0}, "on_each_pair's_order": {"agree": 3, "disagree": 0}, "mean_difference": -0.0273, "mean_absolute_difference_as_percent_of_the_mean_size": 8.8, "mean_absolute_difference_in_changes_between_members_as_percent_of_their_mean_size": 6.5}}}, {"quantity": "the change in the gap once the lattice is free, in eV", "methods_and_checks": ["Plane-wave PAW calculations in VASP 6.6.1 (our patched build) of ordered supercells with the undoped lattice, on r²SCAN's structures (with rVV10 in a layered host), with no spin–orbit coupling. Our own script unfolds their bands onto the host's. None of these functionals has the carriers' dynamical screening, which narrows a real doped crystal's gap, and only the hybrid has part of their exchange. The gap's narrowing by carriers missed our check: for Si in β-Ga₂O₃ and Zn in GaAs, HSE06 gave only about 12% of that inferred from measurements, and the meta-GGAs about 5%. For 11 isovalent dopants in tetrahedral hosts and In₂O₃, HSE06's change of gap, with the lattice free, always had the measured sign, and a median error of 0.02 eV, or 18% (15 to 34% in the meta-GGAs). It missed our check on the differences between one host's dopants. The array's shape matters. For 147 dopants in two shapes of cell, scaled to one concentration, r²SCAN's change of gap differed by a median of 0.012 eV (28% of it), and for one in ten by over 0.04 eV, or more than its own size. The edges are the host's own, at Γ and at Γ, and each is the mean of any states that the dopant splits, at one k-point of the cell. Its own states, a split-off one or another valley may lie further into the gap. To that is added the undoped host's change of gap, in r²SCAN, under the strain that would free the doped cell."], "members": [{"member": "1.39% of the Zn sites (5.9×10²⁰ cm⁻³)", "note": "In r²SCAN, TASK and LAK its effect on the Fermi level is uncertain.", "r²SCAN": -0.121, "TASK": -0.189, "LAK": -0.118}, {"member": "2.78% of the Zn sites (1.2×10²¹ cm⁻³)", "note": "It lowers its site's symmetry to the point group m. Another site or form lies close, and the other methods might prefer it.", "HSE06": 0.092, "r²SCAN": 0.284, "TASK": 0.147, "LAK": 0.241}, {"member": "6.25% of the Zn sites (2.6×10²¹ cm⁻³)", "note": "It lowers its site's symmetry to the point group m. In HSE06, r²SCAN, TASK and LAK its effect on the Fermi level is uncertain. In HSE06 a band edge isn't well defined. In TASK it mixes so much with the band that its mass is rough.", "r²SCAN": 0.614, "TASK": 0.422, "LAK": 0.573}], "agreement": {"margin": 0.01, "all methods": {"on_each_member's_sign": {"agree": 3, "disagree": 0}, "on_each_pair's_order": {"agree": 3, "disagree": 0}}, "TASK against r²SCAN": {"on_each_member's_sign": {"agree": 3, "disagree": 0}, "on_each_pair's_order": {"agree": 3, "disagree": 0}, "mean_difference": -0.132, "mean_absolute_difference_as_percent_of_the_mean_size": 39.0, "mean_absolute_difference_in_changes_between_members_as_percent_of_their_mean_size": 16.9}, "LAK against r²SCAN": {"on_each_member's_sign": {"agree": 3, "disagree": 0}, "on_each_pair's_order": {"agree": 3, "disagree": 0}, "mean_difference": -0.027, "mean_absolute_difference_as_percent_of_the_mean_size": 8.5, "mean_absolute_difference_in_changes_between_members_as_percent_of_their_mean_size": 6.3}}}, {"quantity": "the Fermi level's depth into the conduction band, in eV", "methods_and_checks": ["Plane-wave PAW calculations in VASP 6.6.1 (our patched build) of ordered supercells with the undoped lattice, on r²SCAN's structures (with rVV10 in a layered host), with no spin–orbit coupling. Our own script unfolds their bands onto the host's. The rise of the absorption edge, or of the Fermi level over the valence edge, missed our check: for 10 donors in oxides and GaN, HSE06's was always above the measured one, by a median of 0.24 eV, or 82%, and the meta-GGAs' by 0.23 to 0.29 eV. It had the right order in 39 of the 41 pairs of one lab's samples that differ by over 0.05 eV. Between two shapes of cell, for 120 donors and acceptors in r²SCAN, the dopant's effect on the Fermi level differed by a median of 0.006 eV (2% of its depth), and for one in ten by over 0.04 eV (9%). Its effect on the mass differed by under 4% of the mass for nine in ten."], "members": [{"member": "1.39% of the Zn sites (5.9×10²⁰ cm⁻³)", "note": "In r²SCAN, TASK and LAK its effect on the Fermi level is uncertain.", "r²SCAN": 1.469, "TASK": 1.417, "LAK": 1.438}, {"member": "2.78% of the Zn sites (1.2×10²¹ cm⁻³)", "note": "It lowers its site's symmetry to the point group m. Another site or form lies close, and the other methods might prefer it.", "HSE06": 1.012, "r²SCAN": 0.95, "TASK": 0.96, "LAK": 0.953}, {"member": "6.25% of the Zn sites (2.6×10²¹ cm⁻³)", "note": "It lowers its site's symmetry to the point group m. In HSE06, r²SCAN, TASK and LAK its effect on the Fermi level is uncertain. In HSE06 a band edge isn't well defined. In TASK it mixes so much with the band that its mass is rough.", "HSE06": 1.371, "r²SCAN": 1.246, "TASK": 1.274, "LAK": 1.256}], "agreement": {"margin": 0.03, "all methods": {"on_each_member's_sign": {"agree": 3, "disagree": 0}, "on_each_pair's_order": {"agree": 3, "disagree": 0}}, "TASK against r²SCAN": {"on_each_member's_sign": {"agree": 3, "disagree": 0}, "on_each_pair's_order": {"agree": 3, "disagree": 0}, "mean_difference": -0.00467, "mean_absolute_difference_as_percent_of_the_mean_size": 2.5, "mean_absolute_difference_in_changes_between_members_as_percent_of_their_mean_size": 15.4}, "LAK against r²SCAN": {"on_each_member's_sign": {"agree": 3, "disagree": 0}, "on_each_pair's_order": {"agree": 3, "disagree": 0}, "mean_difference": -0.006, "mean_absolute_difference_as_percent_of_the_mean_size": 1.2, "mean_absolute_difference_in_changes_between_members_as_percent_of_their_mean_size": 7.9}, "HSE06 against r²SCAN": {"on_each_member's_sign": {"agree": 2, "disagree": 0}, "on_each_pair's_order": {"agree": 1, "disagree": 0}, "mean_difference": 0.0935, "mean_absolute_difference_as_percent_of_the_mean_size": 8.5, "mean_absolute_difference_in_changes_between_members_as_percent_of_their_mean_size": 21.3}}}, {"quantity": "the electrons' optical mass, in free electron masses", "methods_and_checks": ["Plane-wave PAW calculations in VASP 6.6.1 (our patched build) of ordered supercells with the undoped lattice, on r²SCAN's structures (with rVV10 in a layered host), with no spin–orbit coupling. Our own script unfolds their bands onto the host's. The masses missed our check against measured plasma energies: for 10 pairs of host and dopant, HSE06's median error was 32%, and the meta-GGAs' 19 to 34%. In HSE06, Mo in In₂O₃ got no mass, and counts as a miss. P in Ge was within 1%, Sn in In₂O₃ about 10% too light, C in GaAs 45% too heavy, and Nb in SrTiO₃ 65% too light. Two labs' masses for Al in ZnO themselves differ by a factor of 1.8. Between two shapes of cell, for 120 donors and acceptors in r²SCAN, the dopant's effect on the Fermi level differed by a median of 0.006 eV (2% of its depth), and for one in ten by over 0.04 eV (9%). Its effect on the mass differed by under 4% of the mass for nine in ten."], "members": [{"member": "1.39% of the Zn sites (5.9×10²⁰ cm⁻³)", "note": "In r²SCAN, TASK and LAK its effect on the Fermi level is uncertain.", "r²SCAN": 0.527, "TASK": 0.508, "LAK": 0.524}, {"member": "2.78% of the Zn sites (1.2×10²¹ cm⁻³)", "note": "It lowers its site's symmetry to the point group m. Another site or form lies close, and the other methods might prefer it.", "HSE06": 0.474, "r²SCAN": 0.513, "TASK": 0.497, "LAK": 0.511}, {"member": "6.25% of the Zn sites (2.6×10²¹ cm⁻³)", "note": "It lowers its site's symmetry to the point group m. In HSE06, r²SCAN, TASK and LAK its effect on the Fermi level is uncertain. In HSE06 a band edge isn't well defined. In TASK it mixes so much with the band that its mass is rough.", "HSE06": 0.601, "r²SCAN": 0.667, "TASK": 0.648, "LAK": 0.663}], "agreement": {"margin": 0.05, "all methods": {"on_each_member's_sign": {"agree": 3, "disagree": 0}, "on_each_pair's_order": {"agree": 2, "disagree": 0, "too_close_to_tell": 1}}, "TASK against r²SCAN": {"on_each_member's_sign": {"agree": 3, "disagree": 0}, "on_each_pair's_order": {"agree": 2, "disagree": 0, "too_close_to_tell": 1}, "mean_difference": -0.018, "mean_absolute_difference_as_percent_of_the_mean_size": 3.2, "mean_absolute_difference_in_changes_between_members_as_percent_of_their_mean_size": 1.9}, "LAK against r²SCAN": {"on_each_member's_sign": {"agree": 3, "disagree": 0}, "on_each_pair's_order": {"agree": 2, "disagree": 0, "too_close_to_tell": 1}, "mean_difference": -0.003, "mean_absolute_difference_as_percent_of_the_mean_size": 0.5, "mean_absolute_difference_in_changes_between_members_as_percent_of_their_mean_size": 1.3}, "HSE06 against r²SCAN": {"on_each_member's_sign": {"agree": 2, "disagree": 0}, "on_each_pair's_order": {"agree": 1, "disagree": 0}, "mean_difference": -0.0525, "mean_absolute_difference_as_percent_of_the_mean_size": 8.9, "mean_absolute_difference_in_changes_between_members_as_percent_of_their_mean_size": 17.5}}}, {"quantity": "the electrons' optical mass over that of the undoped host's rigid bands with as many, less one, in %", "methods_and_checks": ["Plane-wave PAW calculations in VASP 6.6.1 (our patched build) of ordered supercells with the undoped lattice, on r²SCAN's structures (with rVV10 in a layered host), with no spin–orbit coupling. Our own script unfolds their bands onto the host's. Between two shapes of cell, for 120 donors and acceptors in r²SCAN, the dopant's effect on the Fermi level differed by a median of 0.006 eV (2% of its depth), and for one in ten by over 0.04 eV (9%). Its effect on the mass differed by under 4% of the mass for nine in ten."], "members": [{"member": "1.39% of the Zn sites (5.9×10²⁰ cm⁻³)", "note": "In r²SCAN, TASK and LAK its effect on the Fermi level is uncertain.", "r²SCAN": 1.0, "TASK": 1.0, "LAK": 1.0}, {"member": "2.78% of the Zn sites (1.2×10²¹ cm⁻³)", "note": "It lowers its site's symmetry to the point group m. Another site or form lies close, and the other methods might prefer it.", "HSE06": 6.0, "r²SCAN": 9.0, "TASK": 8.0, "LAK": 9.0}, {"member": "6.25% of the Zn sites (2.6×10²¹ cm⁻³)", "note": "It lowers its site's symmetry to the point group m. In HSE06, r²SCAN, TASK and LAK its effect on the Fermi level is uncertain. In HSE06 a band edge isn't well defined. In TASK it mixes so much with the band that its mass is rough.", "HSE06": 9.0, "r²SCAN": 14.0, "TASK": 16.0, "LAK": 15.0}], "agreement": {"margin": 8.0, "all methods": {"on_each_member's_sign": {"agree": 1, "disagree": 0, "too_close_to_tell": 2}, "on_each_pair's_order": {"agree": 1, "disagree": 0, "too_close_to_tell": 2}}, "TASK against r²SCAN": {"on_each_member's_sign": {"agree": 1, "disagree": 0, "too_close_to_tell": 2}, "on_each_pair's_order": {"agree": 1, "disagree": 0, "too_close_to_tell": 2}, "mean_difference": 0.333, "mean_absolute_difference_as_percent_of_the_mean_size": null, "mean_absolute_difference_in_changes_between_members_as_percent_of_their_mean_size": 23.1}, "LAK against r²SCAN": {"on_each_member's_sign": {"agree": 2, "disagree": 0, "too_close_to_tell": 1}, "on_each_pair's_order": {"agree": 1, "disagree": 0, "too_close_to_tell": 2}, "mean_difference": 0.333, "mean_absolute_difference_as_percent_of_the_mean_size": null, "mean_absolute_difference_in_changes_between_members_as_percent_of_their_mean_size": 7.7}, "HSE06 against r²SCAN": {"on_each_member's_sign": {"agree": 1, "disagree": 0, "too_close_to_tell": 1}, "on_each_pair's_order": {"agree": 0, "disagree": 0, "too_close_to_tell": 1}, "mean_difference": -4.0, "mean_absolute_difference_as_percent_of_the_mean_size": 34.8, "mean_absolute_difference_in_changes_between_members_as_percent_of_their_mean_size": null}}}, {"quantity": "the rise of the vertical absorption edge with electrons, at the undoped lattice, in eV", "methods_and_checks": ["Plane-wave PAW calculations in VASP 6.6.1 (our patched build) of ordered supercells with the undoped lattice, on r²SCAN's structures (with rVV10 in a layered host), with no spin–orbit coupling. Our own script unfolds their bands onto the host's. None of these functionals has the carriers' dynamical screening, which narrows a real doped crystal's gap, and only the hybrid has part of their exchange. The rise of the absorption edge, or of the Fermi level over the valence edge, missed our check: for 10 donors in oxides and GaN, HSE06's was always above the measured one, by a median of 0.24 eV, or 82%, and the meta-GGAs' by 0.23 to 0.29 eV. It had the right order in 39 of the 41 pairs of one lab's samples that differ by over 0.05 eV."], "members": [{"member": "1.39% of the Zn sites (5.9×10²⁰ cm⁻³)", "note": "In r²SCAN, TASK and LAK its effect on the Fermi level is uncertain.", "r²SCAN": 1.535, "TASK": 1.42, "LAK": 1.507}, {"member": "2.78% of the Zn sites (1.2×10²¹ cm⁻³)", "note": "It lowers its site's symmetry to the point group m. Another site or form lies close, and the other methods might prefer it.", "HSE06": 1.25, "r²SCAN": 1.374, "TASK": 1.251, "LAK": 1.334}, {"member": "6.25% of the Zn sites (2.6×10²¹ cm⁻³)", "note": "It lowers its site's symmetry to the point group m. In HSE06, r²SCAN, TASK and LAK its effect on the Fermi level is uncertain. In HSE06 a band edge isn't well defined. In TASK it mixes so much with the band that its mass is rough.", "r²SCAN": 2.07, "TASK": 1.913, "LAK": 2.037}], "agreement": {"margin": 0.03, "all methods": {"on_each_member's_sign": {"agree": 3, "disagree": 0}, "on_each_pair's_order": {"agree": 3, "disagree": 0}}, "TASK against r²SCAN": {"on_each_member's_sign": {"agree": 3, "disagree": 0}, "on_each_pair's_order": {"agree": 3, "disagree": 0}, "mean_difference": -0.132, "mean_absolute_difference_as_percent_of_the_mean_size": 7.9, "mean_absolute_difference_in_changes_between_members_as_percent_of_their_mean_size": 6.0}, "LAK against r²SCAN": {"on_each_member's_sign": {"agree": 3, "disagree": 0}, "on_each_pair's_order": {"agree": 3, "disagree": 0}, "mean_difference": -0.0337, "mean_absolute_difference_as_percent_of_the_mean_size": 2.0, "mean_absolute_difference_in_changes_between_members_as_percent_of_their_mean_size": 1.7}}}, {"quantity": "the lattice's mean linear strain over the dopants' density, in Å³", "methods_and_checks": ["r²SCAN in VASP 6.6.1 (our patched build): the stress of an ordered supercell, relaxed at the undoped lattice, over the host's stiffness. Against measured lattices, for 17 dopants in Si, Ge, diamond, GaAs, GaSb and two oxides, the median error in the strain over the dopants' density was 0.25 Å³, or 9%, with every sign right, which passed our check. In those oxides, Nb's in SrTiO₃ was 1% too large, and Sn's in In₂O₃ 37% too small. It has no layered host."], "members": [{"member": "1.39% of the Zn sites (5.9×10²⁰ cm⁻³)", "note": "In r²SCAN, TASK and LAK its effect on the Fermi level is uncertain.", "r²SCAN": 3.97}, {"member": "2.78% of the Zn sites (1.2×10²¹ cm⁻³)", "note": "It lowers its site's symmetry to the point group m. Another site or form lies close, and the other methods might prefer it.", "r²SCAN": 1.65}, {"member": "6.25% of the Zn sites (2.6×10²¹ cm⁻³)", "note": "It lowers its site's symmetry to the point group m. In HSE06, r²SCAN, TASK and LAK its effect on the Fermi level is uncertain. In HSE06 a band edge isn't well defined. In TASK it mixes so much with the band that its mass is rough.", "r²SCAN": -0.1}]}]}